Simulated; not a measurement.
{"formula": "Na2SO4·8H2O", "space_group": "P-1", "property": "refractive index and optical absorption", "method": {"name": "r²SCAN+rVV10 by independent particles, moved to HSE06's gap, without excitons, local fields, phonons or spin–orbit coupling", "program": "dft", "known_error": "In our tests on 54 crystals with direct gaps over 1.2 eV, it missed the refractive index measured below the gap by 3% on average, while Abbe numbers were about a quarter too high, and absorption near the edge was often only half the measured."}, "notes": ["Local fields would lower the index and the absorption most for light polarised perpendicular to its chains.", "The onsets share the error of HSE06's gap. In our tests on 19 crystals other than halides to which it gave over 6 eV, HSE06 missed the measured gap, mostly an edge of absorption, by 0.65 eV on average, and was usually too narrow.", "The remaining notes are on the crystal's structure and ground state.", "The gap in r²SCAN+rVV10 is typically 20 to 30% too narrow, by our tests."], "values": {"refractive_index_at_long_wavelengths": 1.47, "electronic_permittivity": 2.17, "refractive_index_at_589_nm": 1.48, "refractive_index_at_589_nm_by_polarisation": {"at 45° from a": 1.48, "at 46° from a": 1.48, "at 38° from c": 1.49}, "birefringence_at_long_wavelengths": 0.01, "birefringence_at_589_nm": 0.01, "abbe_number": 87, "onset_of_direct_absorption_at_1_per_μm_eV": 7.74, "onset_above_band_gap_eV": 0.52, "onset_of_direct_absorption_at_10_per_μm_eV": 9.04, "direct_absorption_at_589_nm_per_μm": 0, "efficiency_of_an_ideal_solar_cell_0.5_μm_thick_by_direct_absorption_percent": 0.0}, "structure": {"cell": {"a": 7.857, "b": 8.042, "c": 8.196, "alpha": 85.75, "beta": 85.96, "gamma": 88.37}, "sites": [["Na", "1a", 0, 0, 0], ["Na", "1f", 0.5, 0, 0.5], ["Na", "2i", 0.1353, 0.5915, 0.8183], ["H", "2i", 0.0567, 0.6631, 0.508], ["H", "2i", 0.1132, 0.4024, 0.4046], ["H", "2i", 0.1252, 0.2526, 0.7129], ["H", "2i", 0.1369, 0.1176, 0.456], ["H", "2i", 0.1661, 0.9219, 0.6911], ["H", "2i", 0.1681, 0.9443, 0.391], ["H", "2i", 0.2034, 0.3094, 0.1012], ["H", "2i", 0.2502, 0.2409, 0.9345], ["H", "2i", 0.3021, 0.9147, 0.8178], ["H", "2i", 0.3084, 0.3097, 0.6407], ["H", "2i", 0.4003, 0.0918, 0.1501], ["H", "2i", 0.4178, 0.6605, 0.454], ["H", "2i", 0.4419, 0.6507, 0.9153], ["H", "2i", 0.4643, 0.9092, 0.1698], ["H", "2i", 0.4896, 0.3307, 0.3867], ["H", "2i", 0.4935, 0.4835, 0.8376], ["S", "2i", 0.2124, 0.6688, 0.204], ["O", "2i", 0.0323, 0.3116, 0.4069], ["O", "2i", 0.1075, 0.8236, 0.2147], ["O", "2i", 0.1322, 0.5499, 0.1059], ["O", "2i", 0.1837, 0.8838, 0.805], ["O", "2i", 0.1962, 0.0104, 0.48], ["O", "2i", 0.2199, 0.3226, 0.7305], ["O", "2i", 0.2286, 0.5909, 0.374], ["O", "2i", 0.2284, 0.2048, 0.0512], ["O", "2i", 0.3866, 0.7077, 0.1301], ["O", "2i", 0.4413, 0.5938, 0.8144], ["O", "2i", 0.4843, 0.2895, 0.5027], ["O", "2i", 0.4884, 0.0206, 0.2009]], "relaxed_in": "r²SCAN+rVV10", "starting_structure": "a calculated one from the Materials Project"}, "ground_state": {"method": "r²SCAN+rVV10", "program": "dft", "energy_above_hull_meV_per_atom": 0, "magnetic_order": "none"}, "notes_on_the_results": {"notes": ["Every transition is moved up by 1.31 eV, which makes the least direct gap 7.22 eV, as in HSE06. That is also its band gap, to within 0.02 eV.", "The transition across r²SCAN+rVV10's least direct gap, at Γ, is weak: its Kane energy 2|p|²/m is 0.02 eV, as a mean over polarisations. That is summed over the 3 transitions within about 0.03 eV of the lowest. The first transition at that point whose mean Kane energy is 1 eV or more lies 0.56 eV higher.", "Direct absorption that is under 1 per μm, but can still matter in a thick piece, begins at the least direct gap of 7.22 eV.", "Some polarisation reaches 1 per μm at 7.42 eV, and at 7.92 eV all of them do, a spread of 0.49 eV. The first polarisation lies at 51° from a and the last at 38° from c, 90° apart.", "Up to 14 eV, the mean ε₂, smoothed, has a peak of 2.0 at 11.3 eV."]}, "run_times": {"this_property": ["HSE06 single point with band energies (62 atoms, 12 k-points, bands at 7 k-points): 57 s on 16 vCPUs (AMD EPYC).", "r²SCAN+rVV10 single point with independent-particle optics, 2 runs (62 atoms, 36 k-points): 34 s (1 k-point for the optics, 101 empty bands) and 9.7 min (143 empty bands) on 16 vCPUs (AMD EPYC).", "Together these used 3.0 vCPU-hours."]}}